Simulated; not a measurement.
{"formula": "TiPtBi", "space_group": "R-3m", "property": "relaxed structure and formation energy", "method": {"name": "r²SCAN+rVV10", "program": "dft", "known_error": "On layered crystals in our tests, it missed measured formation enthalpies by 0.08 eV per atom and volumes by 1.9% on average. Its competing phases and elements may have used any of our builds. Put on one zero, their energies agreed within 0.13 meV per atom in nine of ten, but about one magnetic run in fifty ended in another state."}, "notes": ["A learned potential took the relaxation's first steps, and DFT finished it. No distortion of lower symmetry was looked for, except any that an order of spins or orbitals brings, so the crystal may be unstable against one.", "The values with spin–orbit coupling rest on a further run, with no atom moved. All the others leave it out. In our tests on four compounds of Pb, formation energies lay 0.12 eV per atom below measured enthalpies on average without the coupling, and 0.03 below with it.", "The hull is built from a list of measured and predicted phases of these elements, in the same method. Most of those were relaxed by a learned potential and then loosely by DFT, which in a few left the potential's cell as it was.", "In our tests the cohesive energies of 22 transition metals missed by 0.4 eV per atom on average, and a compound carries its elements' errors in proportion.", "Without spin–orbit coupling, which lowers free atoms of Tl, Pb, Bi and Po, the cohesive energy is too high.", "The states at the Fermi level are averaged over about 0.1 eV.", "Our list of phases has no other structure of this formula, so none was compared."], "structure": {"cell": {"a": 4.428, "c": 24.624}, "sites": [["Ti", "6c", 0, 0, 0.1279], ["Pt", "6c", 0, 0, 0.2273], ["Bi", "6c", 0, 0, 0.3883]], "relaxed_in": "r²SCAN+rVV10", "before_relaxation": {"source": "a calculated one from the Alexandria database", "space_group": "R-3m", "cell": {"a": 4.472, "c": 24.784}, "sites": [["Ti", "6c", 0, 0, 0.128], ["Pt", "6c", 0, 0, 0.2273], ["Bi", "6c", 0, 0, 0.3874]]}}, "values": {"formation_energy_eV_per_atom": -0.584, "energy_above_hull_meV_per_atom": 83, "cohesive_energy_eV_per_atom": 5.11, "band_gap_eV": 0.0, "states_at_fermi_level_per_eV_per_atom": 0.54, "unenhanced_sommerfeld_coefficient_mJ_per_K2_per_mol_of_atoms": 1.26, "density_g_per_cm3": 10.77, "volume_Å3_per_atom": 23.23, "magnetic_order": "none", "formation_energy_with_spin_orbit_eV_per_atom": -0.554, "band_gap_with_spin_orbit_eV": 0.0, "states_at_fermi_level_with_spin_orbit_per_eV_per_atom": 0.6, "dimensions_of_bonding": 2, "is_polar": false, "nearest_neighbours_Å": {"Ti–Pt": 2.45, "Pt–Bi": 2.85}, "neighbours": {"Ti": "4 Pt (1 at 2.45 and 3 at 2.61 Å), 3 Bi at 3.12 Å and 3 Ti at 3.19 Å", "Pt": "4 Ti (1 at 2.45 and 3 at 2.61 Å) and 3 Bi at 2.85 Å", "Bi": "3 Pt at 2.85 Å and 3 Ti at 3.12 Å"}, "shortest_distances_of_other_pairs_Å": {"Bi–Bi": 3.72, "Pt–Pt": 3.93}, "lowest_mixture_of_other_formulas": [{"formula": "TiPt", "space_group": "P2_1/m", "share_of_atoms": 0.667, "formation_energy_eV_per_atom": -1.0, "structure_is_by_analogy": true}, {"formula": "Bi", "share_of_atoms": 0.333}], "energy_above_that_mixture_meV_per_atom": 83}, "notes_on_the_results": {"notes": ["The strongest bonds, judged by their lengths, form layers, and the shortest contact between those is Bi–Bi at 3.72 Å.", "The formation energy is relative to ω-Ti (lower in r²SCAN+rVV10 than its usual form), fcc Pt and rhombohedral Bi.", "No lower state came from starting with parallel or opposed spins."]}, "run_times": {"relaxation_and_ground_state": ["The learned potential PET-MAD, first guess at the structure, which DFT may not use (6 atoms): 12 s on 4 vCPUs (AMD EPYC).", "r²SCAN+rVV10 single point, 6 runs (6 atoms): from 11 s (64 k-points, spin-polarised) to 19 s (256 k-points, spin-polarised, light settings) on 4 vCPUs (Intel Xeon), summing to 87 s.", "r²SCAN+rVV10 single point, 4 runs (12 atoms, 128 k-points, spin-polarised, light settings): 11 to 13 s each on 16 vCPUs, summing to 48 s.", "r²SCAN+rVV10 relaxation, 2 runs (6 atoms): 6 s (722 k-points, 5 steps) and 7 s (338 k-points, 7 steps) on 16 vCPUs (AMD EPYC).", "r²SCAN+rVV10 single point with band energies (6 atoms, 392 k-points, bands at 180 k-points): 10 s on 16 vCPUs (Intel Xeon).", "r²SCAN+rVV10 single point with density of states (6 atoms, 196 k-points, 1,568-point k-mesh for the density of states): 10 s on 16 vCPUs (Intel Xeon).", "r²SCAN+rVV10+SOC single point with density of states (6 atoms, 196 k-points, 1,568-point k-mesh for the density of states): 11 s on 16 vCPUs (AMD EPYC).", "Together these used 31 vCPU-minutes."]}}